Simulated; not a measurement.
{"formula": "K2Pb(SO4)2", "space_group": "R-3m", "property": "relaxed structure and formation energy", "method": {"name": "r²SCAN", "program": "dft", "known_error": "On oxides and halides in our tests, it missed measured formation enthalpies by 0.07 eV per atom and volumes by 1% on average. Its competing phases and elements may have used one too. Put on one zero, their energies agreed within 0.13 meV per atom in nine of ten, but about one magnetic run in fifty ended in another state."}, "notes": ["A learned potential took the relaxation's first steps, and DFT finished it. No distortion of lower symmetry was looked for, except any that an order of spins or orbitals brings, so the crystal may be unstable against one.", "The values with spin–orbit coupling rest on a further run, with no atom moved. All the others leave it out. In our tests on four compounds of Pb, formation energies lay 0.12 eV per atom below measured enthalpies on average without the coupling, and 0.03 below with it.", "The hull is built from a list of measured and predicted phases of these elements, in the same method. Most of those were relaxed by a learned potential and then loosely by DFT, which in a few left the potential's cell as it was.", "Without spin–orbit coupling, which lowers free atoms of Tl, Pb, Bi and Po, the cohesive energy is too high.", "A label such as O1 counts that element's sites, in the structure's order.", "The formation energy is relative to bcc K, fcc Pb, orthorhombic S₈ and O₂ molecules.", "The gap in r²SCAN is typically 20 to 30% too narrow, by our tests.", "With spin–orbit coupling a gap in r²SCAN is usually too narrow, so it needn't be nearer the real one than the gap without."], "caution": "Some of these results are doubtful; see the notes after them.", "values": {"formation_energy_eV_per_atom": -1.854, "energy_above_hull_meV_per_atom": 0, "cohesive_energy_eV_per_atom": 4.4, "band_gap_eV": 5.14, "gap_is_direct": false, "least_direct_gap_eV": 5.33, "density_g_per_cm3": 4.37, "volume_Å3_per_atom": 13.97, "magnetic_order": "none", "formation_energy_with_spin_orbit_eV_per_atom": -1.824, "band_gap_with_spin_orbit_eV": 4.42, "least_direct_gap_with_spin_orbit_eV": 4.65, "dimensions_of_bonding": 3, "is_polar": false, "nearest_neighbours_Å": {"S–O": 1.47, "Pb–O": 2.63, "K–O": 2.7}, "neighbours": {"K": "10 O (1 at 2.70 and 9 at 2.87 Å)", "Pb": "6 O at 2.63 Å", "S": "4 O (1 at 1.47 and 3 at 1.49 Å)", "O1": "1 S at 1.47 Å and 1 K at 2.70 Å", "O2": "1 S at 1.49 Å, 1 Pb at 2.63 Å and 3 K at 2.87 Å"}, "shortest_distances_of_other_pairs_Å": {"K–K": 3.49}, "lowest_mixture_of_other_formulas": [{"formula": "K2SO4", "space_group": "Pnma", "share_of_atoms": 0.538, "formation_energy_eV_per_atom": -2.047, "structure_is_from": "the Materials Project"}, {"formula": "PbSO4", "space_group": "Pnma", "share_of_atoms": 0.462, "formation_energy_eV_per_atom": -1.587}], "energy_above_that_mixture_meV_per_atom": -19}, "measured": ["Measured at an unlisted temperature: a = 5.497 Å and c = 20.864 Å (Tissot et al., Powder Diffraction, 2001; COD 9012718). The relaxed volume is 0.2% smaller. In the measured cell, the relaxed fractional coordinates put every atom within 0.04 Å of its measured place.", "Measured: density 4.33 g/cm³ (palmierite).", "Measured: density 4.352 g/cm³ (trigonal, calculated from lattice parameters, X-ray).", "Measured: density 4.36 g/cm³ (trigonal, powder, calculated from lattice parameters, X-ray).", "Measured: volume 14.00 Å³/atom (diffraction).", "Measured: volume 13.72 Å³/atom (diffraction)."], "structure": {"cell": {"a": 5.495, "c": 20.831}, "sites": [["K", "6c", 0, 0, 0.2019], ["Pb", "3a", 0, 0, 0], ["S", "6c", 0, 0, 0.4022], ["O", "6c", 0, 0, 0.3315], ["O", "18h", 0.1471, 0.8529, 0.5734]], "relaxed_in": "r²SCAN", "before_relaxation": {"source": "a measured one from the Crystallography Open Database", "space_group": "R-3m", "cell": {"a": 5.497, "c": 20.864}, "sites": [["K", "6c", 0, 0, 0.2017], ["Pb", "3a", 0, 0, 0], ["S", "6c", 0, 0, 0.4033], ["O", "6c", 0, 0, 0.333], ["O", "18h", 0.148, 0.852, 0.573]]}}, "notes_on_the_results": {"notes": ["Through its 6 O, Pb shares corners with 6 S. Through its 4 O, S shares corners with 3 Pb. That count leaves out K.", "Learned potentials relaxed some other structures of this formula and put them higher, and DFT didn't calculate them, so one may still be lower.", "The relaxed crystal is itself among the listed phases, one from the Materials Project, and the Materials Project or the COD lists a sample in its space group.", "No moments survive from a start with parallel spins.", "The band gap is indirect, from a point near k = (0.29, 0.35, 1) to the zone-boundary point k = (0.5, 0, 0.5). The least direct gap lies at the zone-boundary point k = (0.5, 0, 0.5). Here k is in the reciprocal axes of the conventional cell."]}, "run_times": {"relaxation_and_ground_state": ["r²SCAN single point, 2 runs (13 atoms): 6 s (36 k-points) and 14 s (108 k-points, spin-polarised) on 4 vCPUs (AMD EPYC).", "r²SCAN relaxation (13 atoms, 108 k-points, 7 steps): 20 s on 4 vCPUs (AMD EPYC).", "r²SCAN relaxation (13 atoms, 245 k-points, 2 steps): 6 s on 16 vCPUs (AMD EPYC).", "r²SCAN single point with band energies, 2 runs (13 atoms, 108 k-points): 9 s (bands at 25 k-points) and 15 s (bands at 52 k-points) on 4 vCPUs (AMD EPYC).", "r²SCAN+SOC single point with band energies, 2 runs (13 atoms, 36 k-points): 8 s (bands at 10 k-points) and 8 s (with a search for the band edges over many further k-points) on 16 vCPUs (AMD EPYC).", "Together these used 10 vCPU-minutes."]}}